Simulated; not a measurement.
{"material": "amorphous Si₁₄Ge₁₃Te₆₁Se₁₂", "family": "selector and phase-change alloys", "design": {"base": "Te", "second": "Se", "second_percent": 12, "third": "Ge", "third_percent": 13, "fourth": "Si", "fourth_percent": 14}, "nominal_atomic_percent": {"Ge": 13.0, "Se": 12.0, "Si": 14.0, "Te": 61.0}, "method": "One cell of this glass, which learned potentials quenched from the melt and DFT then relaxed. One cell's values scatter about the glass's. The melts were cooled under a load, which was chosen to bring six trial glasses near their measured densities. So fast a quench leaves more disorder than a real glass has, and the composition may really crystallise or unmix. VASP then calculated the cells in r²SCAN+rVV10 at one k-point, without spin. A cell counts as relaxed if no force is over 0.15 eV/Å. A learned potential proposes how the ions follow a strain or a field, and directions in which it slides are pinned. That can leave one cell's modulus a fifth too high. The moduli are Voigt's averages, an upper bound. Neighbours are counted within 0.4 Å of the sum of their covalent radii but not across four-membered rings, and their means are over the atoms. The mean bond length averages each kind of bond's median. The formation energy is from the elements' crystals and molecules, whose runs had their own cutoff and k-meshes, with no correction. The electrons' responses are plain r²SCAN's. The spectrum is of independent electrons on a finer mesh, with the empty bands raised by HSE06's shift. Tauc's line is fitted where α is 100,000 to 400,000 per cm. The index is at 1550 nm, from that spectrum alone. The index leaves out the defects' absorption, below the Tauc gap or under 0.25 eV in r²SCAN. A nearly gapless cell's index can be a fifth from the others'.", "check_against_measurements": {"summary": "Against measurements on chalcogenide films and glasses, this method's mean error, and its root-mean-square error in a change, were: density 3% low and 4% (32 cases, and 1 with no value); Young's modulus 14% low and 20% (32 cases); index 7% high and 11% (18 cases); dielectric constant κ 4% high and 24% (8 cases, and 2 with no value); Tauc gap 22% low and 29% (27 cases). Over amorphous materials of all sorts, they were 1% high and 2% for 50 bond lengths, and 1% high and 13% for 53 coordination numbers. Between like materials the Tauc gap did no better than predicting no change. There were too few cases to judge dielectric constant κ. No formation energy or thermal conductivity was compared.", "properties": {"density": {"bar": "met", "least_change_taken_as_resolved": "10%"}, "Young's modulus": {"bar": "missed, with an error in a change of 20%, against a bar of 13% and 44% for predicting no change", "least_change_taken_as_resolved": "22%"}, "refractive index": {"bar": "missed, with an error in a change of 11%, against a bar of 3.5% and 22% for predicting no change", "least_change_taken_as_resolved": "13%"}, "mean bond length": {"bar": "missed, with an error in a change of 2.7% among films, against a bar of 2% and 22% for predicting no change", "least_change_taken_as_resolved": "4%"}, "mean coordination number": {"bar": "missed, with an error in a change of 13% (15% among films), against a bar of 10% and 69% for predicting no change", "least_change_taken_as_resolved": "17%"}}, "failed": {"Tauc gap, between like materials": "an error in a change of 29%, against a bar of 9% and 24% for predicting no change"}}, "atoms_in_the_cell": {"Ge": 13, "Se": 12, "Si": 14, "Te": 61}, "density_g_per_cm3": 4.946, "youngs_modulus_gpa": 19.331, "mean_coordination": 2.64, "mean_bond_length_angstrom": 2.595, "formation_energy_ev_per_atom": -0.016, "bulk_modulus_gpa": 16.622, "shear_modulus_gpa": 7.4, "failures": [], "structure_from_the_learned_potential": {"cubic_cell_side_angstrom": 14.988, "positions_angstrom": {"Ge": [[14.141, 13.86, 11.274], [9.558, 9.471, 8.555], [14.053, 12.468, 0.372], [7.627, 3.464, 1.253], [14.661, 11.701, 3.927], [12.312, 3.904, 0.684], [13.904, 12.497, 7.786], [9.135, 5.164, 2.245], [7.965, 6.8, 6.843], [5.892, 3.32, 13.508], [1.592, 11.049, 10.191], [4.655, 2.191, 8.46], [11.89, 2.02, 3.834]], "Se": [[13.798, 1.297, 10.588], [0.138, 2.696, 2.353], [13.756, 14.52, 6.524], [10.473, 0.248, 4.867], [14.929, 6.351, 11.915], [9.826, 11.418, 6.963], [10.595, 0.02, 8.68], [2.051, 3.527, 13.508], [0.557, 5.149, 8.628], [13.392, 3.328, 13.632], [10.931, 10.371, 3.379], [8.385, 4.744, 8.021]], "Si": [[2.879, 3.939, 11.415], [9.469, 10.062, 5.138], [10.022, 5.262, 9.552], [1.963, 3.083, 3.641], [1.66, 5.738, 10.538], [13.979, 4.698, 2.197], [0.128, 4.826, 13.623], [2.176, 4.731, 7.065], [1.374, 12.368, 14.483], [11.689, 0.516, 6.741], [9.067, 10.915, 2.149], [3.526, 11.884, 4.682], [6.331, 0.147, 11.389], [11.902, 1.776, 9.441]], "Te": [[7.588, 1.363, 2.781], [1.706, 6.59, 5.463], [7.276, 14.098, 0.043], [8.899, 9.225, 0.222], [0.181, 9.701, 2.346], [13.039, 5.773, 4.194], [12.338, 8.769, 9.369], [3.273, 7.648, 10.305], [3.072, 5.336, 3.414], [13.078, 10.073, 0.339], [4.795, 0.93, 13.235], [1.554, 8.988, 8.599], [14.602, 10.655, 11.884], [10.48, 3.233, 10.964], [10.753, 5.984, 0.415], [0.127, 6.344, 0.652], [6.593, 14.336, 5.827], [4.79, 10.013, 0.841], [5.04, 13.397, 9.989], [1.557, 13.389, 4.476], [7.338, 12.399, 8.601], [3.763, 11.259, 11.727], [5.318, 13.39, 3.534], [13.872, 10.476, 6.129], [11.278, 11.481, 13.045], [4.181, 0.848, 6.245], [8.436, 3.072, 13.819], [13.243, 13.491, 2.635], [4.585, 4.751, 7.806], [10.292, 4.273, 4.478], [1.393, 2.53, 6.082], [5.292, 4.513, 0.743], [7.299, 10.514, 3.937], [1.788, 9.966, 13.649], [3.212, 9.629, 3.683], [11.325, 8.175, 11.925], [3.663, 1.436, 2.844], [4.194, 11.461, 7.03], [1.481, 14.255, 12.828], [6.679, 10.059, 13.744], [3.536, 12.799, 0.765], [12.56, 13.856, 13.65], [12.173, 6.038, 8.532], [8.725, 11.119, 10.634], [6.295, 6.201, 4.914], [8.414, 14.146, 12.449], [7.716, 7.308, 2.734], [10.21, 7.784, 5.952], [9.549, 13.272, 1.433], [2.089, 0.427, 0.726], [11.045, 1.73, 1.273], [5.246, 4.812, 11.482], [6.814, 8.526, 8.377], [7.706, 2.921, 5.017], [8.98, 6.995, 11.098], [12.359, 12.024, 9.862], [12.425, 2.918, 7.23], [7.022, 1.699, 9.508], [4.948, 8.867, 6.129], [2.586, 1.85, 9.982], [1.243, 13.209, 8.818]]}}, "structure_relaxed_by_dft": {"cubic_cell_side_angstrom": 15.008, "positions_angstrom": {"Ge": [[14.123, 13.763, 11.337], [9.527, 9.386, 8.624], [14.139, 12.419, 0.424], [7.683, 3.545, 1.282], [14.656, 11.717, 3.996], [12.354, 4.026, 0.648], [13.762, 12.512, 7.87], [9.159, 5.279, 2.243], [7.943, 6.762, 6.867], [5.961, 3.323, 13.526], [1.552, 11.0, 10.256], [4.667, 2.129, 8.391], [11.943, 2.117, 3.826]], "Se": [[13.746, 1.16, 10.658], [0.069, 2.78, 2.355], [13.805, 14.538, 6.538], [10.556, 0.252, 4.76], [0.024, 6.338, 11.908], [9.855, 11.387, 7.071], [10.598, 0.017, 8.559], [2.027, 3.385, 13.43], [0.563, 5.008, 8.665], [13.439, 3.349, 13.642], [10.955, 10.42, 3.435], [8.4, 4.704, 8.049]], "Si": [[2.924, 3.886, 11.383], [9.51, 10.11, 5.203], [10.057, 5.248, 9.545], [1.961, 3.171, 3.557], [1.712, 5.696, 10.512], [14.014, 4.807, 2.18], [0.186, 4.796, 13.6], [2.181, 4.673, 7.076], [1.445, 12.289, 14.576], [11.743, 0.512, 6.649], [9.1, 10.999, 2.184], [3.57, 11.881, 4.659], [6.258, 0.111, 11.42], [11.932, 1.717, 9.402]], "Te": [[7.531, 1.429, 2.798], [1.694, 6.593, 5.558], [7.334, 14.225, 0.043], [8.862, 9.288, 0.286], [0.163, 9.761, 2.323], [13.004, 5.916, 4.111], [12.353, 8.74, 9.538], [3.32, 7.596, 10.177], [3.05, 5.444, 3.445], [13.056, 10.064, 0.38], [4.787, 0.942, 13.312], [1.61, 9.025, 8.547], [14.722, 10.54, 12.08], [10.525, 3.193, 10.919], [10.797, 6.114, 0.4], [0.238, 6.346, 0.583], [6.631, 14.391, 5.828], [4.712, 9.972, 0.658], [4.933, 13.422, 9.966], [1.576, 13.365, 4.526], [7.287, 12.319, 8.624], [3.786, 11.35, 11.725], [5.277, 13.473, 3.547], [13.816, 10.482, 6.156], [11.224, 11.651, 13.032], [4.179, 0.803, 6.152], [8.501, 3.048, 13.877], [13.289, 13.517, 2.654], [4.6, 4.687, 7.758], [10.313, 4.363, 4.478], [1.413, 2.521, 5.983], [5.398, 4.682, 0.648], [7.359, 10.723, 4.033], [1.955, 9.895, 13.729], [3.21, 9.597, 3.72], [11.331, 8.046, 12.037], [3.632, 1.608, 2.523], [4.372, 11.526, 7.024], [1.398, 14.284, 12.943], [6.725, 10.14, 13.705], [3.614, 12.749, 0.806], [12.631, 13.902, 13.738], [12.229, 6.065, 8.559], [8.679, 11.078, 10.659], [6.281, 6.184, 4.91], [8.385, 14.244, 12.429], [7.684, 7.401, 2.77], [10.181, 7.789, 5.985], [9.585, 13.351, 1.411], [1.819, 0.269, 0.83], [11.081, 1.867, 1.275], [5.285, 4.777, 11.479], [6.771, 8.506, 8.406], [7.775, 2.936, 5.081], [8.992, 6.94, 11.117], [12.173, 12.106, 10.058], [12.475, 2.916, 7.208], [7.002, 1.648, 9.553], [4.95, 8.857, 6.123], [2.623, 1.783, 9.965], [1.116, 13.174, 8.897]]}}, "run_times": ["melt and quench on a learned NEP in LAMMPS, and an anneal on PET-MAD-S 1.6, 6 runs (100 atoms): 675 to 1,459 s each on 4 vCPUs (AMD EPYC, Intel Xeon).", "r²SCAN+rVV10 relaxation in VASP, 6 runs (100 atoms): 769 to 1,402 s each on 16 vCPUs (AMD EPYC, Intel Xeon).", "r²SCAN response to a field in VASP, 2 runs (100 atoms): 1,518 to 1,763 s each on 16 vCPUs (Intel Xeon).", "r²SCAN+rVV10 force constants in VASP, 2 runs (100 atoms): 580 to 800 s each on 16 vCPUs (Intel Xeon).", "r²SCAN+rVV10 elastic constants in VASP, 6 runs (100 atoms): 753 to 1,053 s each on 16 vCPUs (AMD EPYC, Intel Xeon).", "HSE06 levels in VASP, 4 runs (100 atoms): 147 to 191 s each on 16 vCPUs (AMD EPYC, Intel Xeon).", "r²SCAN optical spectrum in VASP, 4 runs (100 atoms): 435 to 524 s each on 16 vCPUs (AMD EPYC, Intel Xeon).", "r²SCAN response to a field in VASP, with no result, 2 runs: 70 to 72 s each on 16 vCPUs (Intel Xeon)."]}